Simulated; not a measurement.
{"formula": "HgZnS2", "space_group": "Cm", "property": "point defect", "of": {"defect": "Li on Zn's site", "site": ["Zn", "2a", 0.7483, 0, 0.2392]}, "method": {"name": "DD-RSH-CAM supercell at one k-point, with the atoms held where r²SCAN left them after a search in PBEsol, and corrected for its size", "program": "VASP 6.6.1, with our DFT code for the band gap and the permittivities, and pydefect 0.10.1 for the correction", "known_error": "Four deep acceptors' levels were 0.4 to 1.2 eV deeper than measured."}, "notes": ["Charges from +1 to −1 were calculated, in a supercell of 48 atoms whose images lie 10.6 Å apart. There, at one mean-value k-point, away from Γ, VASP relaxed eleven defect structures with PBEsol, and then, with r²SCAN, the best at each charge that the defect held. A relaxation stops, often at its first step in the second functional, once it is predicted to gain under 4 meV more in the first or 8 meV in the second, and that gain is counted. One that runs out of steps may have up to 50 meV left. The size correction (after Kumagai and Oba) uses a static permittivity of 12.5 to 16.0 by axis. Of two sites it is on the one that is lowest at a charge of −1, by 0.00 eV in PBEsol. Its other charges were started only there, and on another site its levels may differ.", "This Li has no valence electron left to give once the defect's charge is −1, so at +1 the further holes are on the host's atoms. Only the nearest neighbours are listed, so longer bonds may be left out."], "caution": "The crystal's structure or ground state is in some doubt; see the notes after the results.", "structure": {"cell": {"a": 13.21, "b": 3.96, "c": 6.98, "beta": 99.4}, "sites": [["Hg", "2a", 0, 0, 0], ["Hg", "2a", 0.2428, 0, 0.7271], ["Zn", "2a", 0.4916, 0, 0.4785], ["Zn", "2a", 0.7483, 0, 0.2392], ["S", "2a", 0.1968, 0, 0.0686], ["S", "2a", 0.4386, 0, 0.7799], ["S", "2a", 0.6703, 0, 0.5165], ["S", "2a", 0.9279, 0, 0.317]], "relaxed_in": "r²SCAN", "starting_structure": "a calculated one from the Alexandria database"}, "values": {"host_band_gap_eV": 1.91, "stable_charges": [1, -1], "transition_levels": [{"charges": "+1/-1", "above_valence_band_eV": 0.47, "below_conduction_band_eV": 1.44}]}, "ground_state": {"method": "r²SCAN", "program": "our DFT code", "energy_above_hull_meV_per_atom": 29, "magnetic_order": "none"}, "notes_on_the_results": {"notes": ["VASP then ran DD-RSH-CAM on two of the defect's structures and on the perfect cell, with the atoms held. Those are the states that were stable in r²SCAN or might become so, and the hybrid hasn't tested any other charge. The valence-band top is the perfect cell's highest level, moved by r²SCAN's step from its k-point to the true top, and the gap of 1.9 eV is DD-RSH-CAM's by our DFT code. These values leave out spin–orbit coupling, which hardly changes the ground state's gap. DD-RSH-CAM's share of exact exchange falls from 100% at short range to 14% at long range, which is the inverse of the crystal's electronic permittivity, and is half way between at 0.4 Å.", "As the Fermi level rises through the gap, the defect's charge goes from +1 to −1. (+1/−1) lies 0.47 eV above the valence-band top and 1.44 eV below the conduction-band bottom. It takes more than one electron at once (negative U), and there the charge 0 lies 0.44 eV higher by a hydrogen-like estimate.", "Counting from the valence-band top, the study from r²SCAN's energies, in HSE06's gap of 1.5 eV, has (+1/−1) at 0.12 eV. That puts (+1/−1) 1.40 eV below HSE06's conduction-band bottom.", "At a charge of −1, it has 4 S at 2.39 Å, where Zn had 4 S at 2.35 Å. At a charge of +1, it has 4 S at 2.28 to 2.40 Å, where Zn had 4 S at 2.35 Å, and lies 0.5 Å off the site, and 2 S atoms have moved 0.8 to 0.9 Å off their sites, and two S have formed a bond of 2.11 Å.", "The remaining notes are on the crystal's structure and ground state.", "Without spin–orbit coupling, a narrow gap in r²SCAN of a compound of Sb, Te, Hg or Tl can be too wide as well as too narrow."]}, "run_times": {"this_property": ["Our DFT code, r²SCAN DFPT permittivity and Born charges with their ground state (8 atoms, 128 k-points, further k-points of its own for the field's response): 41 s on 16 vCPUs (AMD EPYC).", "Our DFT code, RPA@r²SCAN dielectric matrix at one q-point with its ground state (8 atoms, 4 k-points, 751 empty bands, 150 eV screening cutoff): 14 s on 16 vCPUs (Intel Xeon).", "Our DFT code, DD-RSH-CAM single point (8 atoms, 80 k-points): 67 s on 16 vCPUs (Intel Xeon).", "Our DFT code, r²SCAN single point (8 atoms, 60 k-points): 12 s on 4 vCPUs (Intel Xeon).", "Our DFT code, HSE06 single point (8 atoms, 80 k-points): 56 s on 16 vCPUs (Intel Xeon).", "Our DFT code, r²SCAN single point with band energies (8 atoms, 135 k-points, bands at 4 k-points): 21 s on 4 vCPUs (Intel Xeon).", "Our DFT code, r²SCAN DFPT Γ-point phonons, permittivity and Born charges with their ground state (8 atoms, 128 k-points, further k-points of its own for the field's response): 67 s on 16 vCPUs (AMD EPYC).", "pydefect, finite-size charge corrections, 12 runs: 2 to 3 s each on 4 vCPUs, summing to 28 s.", "Its runs, timed or not, include those on the perfect crystal, and the semilocal search for the defect's structures."]}}